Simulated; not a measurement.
{"formula": "Ba3Ca2Bi4", "space_group": "C2/m", "property": "band gap", "method": {"name": "HSE06, without phonons or spin–orbit coupling, but for the values that name the coupling", "program": "dft", "known_error": "In our tests HSE06 closed several narrow gaps, of up to 0.3 eV, and an optical one of 0.75 eV. A zero can also be false where the real crystal has a lower symmetry."}, "structure": {"cell": {"a": 18.268, "b": 5.332, "c": 7.804, "beta": 108.86}, "sites": [["Ba", "2a", 0, 0, 0], ["Ba", "4i", 0.1372, 0, 0.5707], ["Ca", "4i", 0.3304, 0, 0.9946], ["Bi", "4i", 0.2147, 0, 0.2169], ["Bi", "4i", 0.4974, 0, 0.6932]], "relaxed_in": "r²SCAN+rVV10", "starting_structure": "a calculated one from the Alexandria database"}, "values": {"band_gap_eV": 0.0, "band_gap_with_spin_orbit_eV": 0.0}, "ground_state": {"method": "r²SCAN+rVV10", "program": "dft", "energy_above_hull_meV_per_atom": 70, "band_gap_eV": 0.0, "band_gap_with_spin_orbit_eV": 0.0, "magnetic_order": "none"}, "notes_on_the_results": {"notes": ["The valence and conduction bands overlap, by at least 0.10 eV.", "When HSE06 is made self-consistent with spin–orbit coupling, any gap is still under 0.05 eV."]}, "run_times": {"this_property": ["HSE06 single point with band energies (9 atoms, 48 k-points, bands at 9 k-points): 30 s on 16 vCPUs (AMD EPYC).", "HSE06+SOC single point with band energies (9 atoms, 48 k-points, bands at 3 k-points): 2.3 min on 32 vCPUs (AMD EPYC).", "Together these used 82 vCPU-minutes."]}}